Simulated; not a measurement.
{"formula": "CaCu2Al4", "space_group": "Pnma", "property": "orbital make-up of the electronic states", "method": {"name": "r²SCAN, with Löwdin's projections of the states", "program": "our DFT code", "known_error": "In our tests on 61 crystals, our DFT code and VASP agreed within 0.05 eV on a centre and 1 point on a share nine times in ten, but another choice of orbitals often changes a share by 10 to 60% of itself, and typically moves a centre by 0.1 eV, or by 0.3 for an early metal's d and 0.7 for a metal's p."}, "notes": ["Our DFT code projects the states on free atoms' orbitals, made orthogonal by Löwdin's method, and our own script averages over energy, so counts and shares are approximate.", "A shell's centre is the mean energy of the middle 80% of its filled states, over all its element's atoms, and its marks are the means around their 10% and 90% points. Its count includes its share of the bonds, so a formally empty shell has one too.", "Energies are from the Fermi level, and states are counted down to −12 eV, or −17 for Al 3p. A shell may have gaps between its marks, so its centre is a mean and needn't be a level. Weight in a distant band can pull a mark far out, and the centre too.", "Densities of states are of both spins, and are converged to about 5%, except beside narrow peaks and in dips. Those at the Fermi level are averaged over about 0.1 eV, so beside a steep edge they take in its tail.", "The rest of the states lies in shells that aren't named, such as most elements' outer s, or in no orbital, as between the atoms. Most metals' empty p shells aren't projected on, so their neighbours' counts and shares take in part of that weight.", "The empty d shell of Ca is projected on for the shares, and not for the counts.", "The d shell of Ca is wide enough to take in part of the neighbours' states, so its weight at the Fermi level can be too high."], "values": {"filled_shells": {"Cu 3d": {"electrons_per_atom": 9.7, "centre_eV": -4.01, "lower_mark_eV": -4.8, "upper_mark_eV": -3.1}, "Al 3p": {"electrons_per_atom": 2.5, "centre_eV": -3.47, "lower_mark_eV": -7.7, "upper_mark_eV": -0.7}}, "states_at_the_fermi_level_per_eV_per_atom": 0.32, "mean_states_per_eV_per_atom_in_ranges_from_the_fermi_level": {"−1.5 to 0 eV": 0.35, "−0.3 to 0 eV": 0.29, "0 to 0.3 eV": 0.28, "0 to 1.5 eV": 0.27}, "shares_at_the_fermi_level_percent": {"Al 3p": 57, "Ca 3d": 17, "Cu 3d": 6, "the rest": 19}, "states_at_the_fermi_level_per_eV_per_atom_of_its_element": {"Ca 3d": 0.38, "Cu 3d": 0.072, "Al 3p": 0.32}}, "structure": {"cell": {"a": 16.91, "b": 4.057, "c": 7.081}, "sites": [["Ca", "4c", 0.1173, 0.25, 0.0159], ["Cu", "4c", 0.24, 0.25, 0.5327], ["Cu", "4c", 0.4602, 0.25, 0.835], ["Al", "4c", 0.0975, 0.25, 0.5045], ["Al", "4c", 0.3007, 0.25, 0.2183], ["Al", "4c", 0.3083, 0.25, 0.839], ["Al", "4c", 0.463, 0.25, 0.2219]], "relaxed_in": "r²SCAN", "starting_structure": "a calculated one from the Alexandria database"}, "ground_state": {"method": "r²SCAN", "program": "our DFT code", "energy_above_hull_meV_per_atom": 33, "magnetic_order": "none"}, "notes_on_the_results": {"notes": ["Within 1.5 eV of the Fermi level the density of states, per eV and atom and averaged over about 0.1 eV, is highest (0.49) at the upper end of that range. Within 1.5 eV of the Fermi level it is lowest (0.20) at +0.95 eV."]}, "run_times": {"this_property": ["Our DFT code, r²SCAN single point with density of states, 2 runs (28 atoms, 135 k-points, 640-point k-mesh for the density of states): 92 to 98 s each on 16 vCPUs (AMD EPYC).", "Of these, the runs added for the analysis of the shells (methods run: r²SCAN) used 25 vCPU-minutes.", "Of these, the runs added for the analysis of the Fermi level (methods run: r²SCAN) used 26 vCPU-minutes.", "A calculation may also rest on runs that weren't added for it."]}}